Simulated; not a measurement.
{"formula": "TlSrSbI6", "space_group": "P312", "property": "relaxed structure and formation energy", "method": {"name": "r²SCAN+rVV10", "program": "our DFT code"}, "notes": ["A learned potential took the relaxation's first steps, and DFT finished it. No distortion of lower symmetry was looked for, except any that an order of spins or orbitals brings, so the crystal may be unstable against one.", "The values with spin–orbit coupling rest on a further run, with no atom moved. All the others leave it out. In our tests on six compounds, our DFT code and VASP differed by 0.01 eV per atom on average in the coupling's effect on the formation energy.", "The hull is built from a list of measured and predicted phases of these elements, in the same method. Most of those were relaxed by a learned potential and then loosely by DFT, which in a few left the potential's cell as it was.", "Without spin–orbit coupling, which lowers free atoms of Tl, Pb, Bi and Po, the cohesive energy is too high.", "Our list of phases has no other structure of this formula, so none was compared.", "Without spin–orbit coupling, the gap in r²SCAN+rVV10 of a halide of Tl or Pb is typically about 10% too narrow.", "With spin–orbit coupling a gap in r²SCAN+rVV10 is usually too narrow, so it needn't be nearer the real one than the gap without."], "values": {"formation_energy_eV_per_atom": -0.934, "energy_above_hull_meV_per_atom": 47, "cohesive_energy_eV_per_atom": 2.69, "band_gap_eV": 2.08, "gap_is_direct": false, "least_direct_gap_eV": 2.41, "density_g_per_cm3": 4.78, "volume_Å3_per_atom": 45.36, "magnetic_order": "none", "formation_energy_with_spin_orbit_eV_per_atom": -0.901, "band_gap_with_spin_orbit_eV": 1.64, "least_direct_gap_with_spin_orbit_eV": 1.97, "dimensions_of_bonding": 3, "is_polar": false, "nearest_neighbours_Å": {"Sb–I": 3.03, "Sr–I": 3.26, "Tl–I": 3.43}, "neighbours": {"Tl": "6 I at 3.43 Å [TlI₆ octahedron, angles 83 to 93°]", "Sr": "6 I at 3.26 Å [SrI₆ octahedron, angles 82 to 94°]", "Sb": "6 I at 3.03 Å [SbI₆ octahedron]", "I": "1 Sb at 3.03 Å, 1 Sr at 3.26 Å and 1 Tl at 3.43 Å"}, "lowest_mixture_of_other_formulas": [{"formula": "TlSr2I5", "space_group": "P2_1/c", "share_of_atoms": 0.444, "formation_energy_eV_per_atom": -1.652, "structure_is_from": "the Materials Project"}, {"formula": "SbI3", "space_group": "R-3", "share_of_atoms": 0.296, "formation_energy_eV_per_atom": -0.367, "structure_is_from": "the Materials Project"}, {"formula": "Tl3Sb2I9", "space_group": "P2_1/c", "share_of_atoms": 0.259, "formation_energy_eV_per_atom": -0.533, "structure_is_by_analogy": true}], "energy_above_that_mixture_meV_per_atom": 47}, "structure": {"cell": {"a": 8.022, "c": 7.325}, "sites": [["Tl", "1a", 0, 0, 0], ["Sr", "1d", "1/3", "2/3", 0.5], ["Sb", "1f", "2/3", "1/3", 0.5], ["I", "6l", 0.369, 0.0219, 0.7452]], "relaxed_in": "r²SCAN+rVV10", "before_relaxation": {"source": "a calculated one from the Alexandria database", "space_group": "P312", "cell": {"a": 8.149, "c": 7.643}, "sites": [["Tl", "1a", 0, 0, 0], ["Sr", "1d", "1/3", "2/3", 0.5], ["Sb", "1f", "2/3", "1/3", 0.5], ["I", "6l", 0.3694, 0.0228, 0.7351]]}}, "notes_on_the_results": {"notes": ["Through its 6 I, Tl shares corners with 6 Sr and 6 Sb. Through its 6 I, Sr shares edges with 3 Sb, and corners with 6 Tl. Through its 6 I, Sb shares edges with 3 Sr, and corners with 6 Tl.", "The formation energy is relative to hcp Tl, fcc Sr (ferromagnetic in r²SCAN+rVV10, unlike the real metal; the moments lower that metal by about 8 meV per Sr atom), rhombohedral Sb and solid I₂.", "No moments survive from a start with parallel spins.", "The band gap is indirect, from Γ to A. The least direct gap lies at a point near k = (0.07, 0.07, 0.34). Here k is in the reciprocal axes of the conventional cell."], "on_the_method": {"known_error": "On compounds with a large volume per atom in our tests, it missed measured formation enthalpies by 0.06 eV per atom and volumes by 1.7% on average. Its competing phases and elements may have used any of our builds. Put on one zero, their energies agreed within 0.13 meV per atom in nine of ten, but about one magnetic run in fifty ended in another state."}}, "run_times": {"relaxation_and_ground_state": ["The learned potential PET-MAD, first guess at the structure, which DFT may not use (9 atoms): 13 s on 4 vCPUs (AMD EPYC).", "Our DFT code, r²SCAN+rVV10 single point, 2 runs (9 atoms, 3×3×3 k-mesh): 10 s and 37 s (spin-polarised) on 4 vCPUs (Intel Xeon).", "Our DFT code, r²SCAN+rVV10 relaxation (9 atoms, 3×3×3 k-mesh, 6 steps): 45 s on 4 vCPUs (Intel Xeon).", "Our DFT code, r²SCAN+rVV10 relaxation (9 atoms, 5×5×5 k-mesh, 2 steps): 4 s on 16 vCPUs (AMD EPYC).", "Our DFT code, r²SCAN+rVV10 single point with band energies (9 atoms, 36 k-points, bands at 39 k-points): 13 s on 16 vCPUs (Intel Xeon).", "Our DFT code, r²SCAN+rVV10 single point with band energies, 3 runs (9 atoms, 36 k-points): from 27 s (bands at 24 k-points) to 43 s (bands at 33 k-points) on 4 vCPUs (Intel Xeon), summing to 1.9 min.", "Our DFT code, r²SCAN+rVV10+SOC single point with band energies, 2 runs (9 atoms, 3×3×3 k-mesh): 18 s (bands at 10 k-points) and 21 s (with a search for the band edges over many further k-points) on 16 vCPUs (Intel Xeon).", "Together these used 29 vCPU-minutes."]}}